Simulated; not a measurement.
{"material": "amorphous Sc₀.₉Si₀.₁O₁.₅₅ on SiGe₃", "family": "amorphous insulators on silicon, germanium and other cubic channels", "design": {"channel": "SiGe3", "host": "Sc", "guest": "Si", "share": 0.1, "nitrogen": 0}, "what": "one periodic stack of amorphous Sc₀.₉Si₀.₁O₁.₅₅ and SiGe₃(001), with two interfaces", "formula": "Sc46Ge64O95Si29", "method": "A stack is periodic, with two abrupt interfaces on SiGe₃(001), and has no native oxide, interlayer, hydrogen or fixed charge. The insulator has just enough extra anions to take the electrons of the faces' cut bonds. The channel is an unstrained, ordered cell of eight atoms, and not a random alloy. The insulator was melted and quenched between the faces by the learned potential PET-MAD, with every mass set to 25 u, under restraints that keep the channel whole, its back bonds free of anions, the anions apart and the film unpolarised. Then r²SCAN relaxed it for up to about eight steps at one k-point, with the channel's inner planes held, and lined up the two sides by the potentials at their atoms. The insulator's edges are medians over 6 cells of the glass alone, which PET-MAD quenched and r²SCAN relaxed. They are from PBE0 with 1/ε∞ of exact exchange, in one snapshot of PET-MAD's zero-point and 300 K vibrations. The channel's edges are HSE06's at r²SCAN's lattice, with the valence edge raised as spin–orbit coupling raises r²SCAN's. The code is our DFT code, but for the channel's lattice and spin–orbit shift and the glass's ε∞, which are VASP's.", "check_against_measurements": {"summary": "This method failed its check, against internal photoemission from one group on 12 channels and photoemission from seven groups on silicon. Between channels, a change in the insulator's conduction edge over the channel's valence edge was 0.68 eV off (root mean square), where 0.5 was allowed and predicting no change gives 0.70. A change of insulator was 0.69 eV off for electrons, against 0.64, and 0.87 for holes, against 0.92. Without silica, both were about twice as far off as predicting no change. Against internal photoemission, the conduction edges of insulators other than silica lay 0.5 eV too low on silicon, on average, and 0.5 eV too high on germanium. Barriers for holes were 0.7 eV too high on average, and Al₂O₃'s and HfO₂'s on silicon 0.9 to 2.3 eV too high. Nine of the alloy channels weren't compared, SiGe among them. The channel's gap, which the barrier for electrons subtracts, is unchecked, as are the density, the permittivity and the bonds.", "properties": {}}, "caveats": ["The potential feels no long-range field, and it sets where the ions near the interface end up, and so the interface's dipole. Melting eight pairs again in r²SCAN moved their mean barriers by up to 0.7 eV, and the standard errors leave that out.", "A stack has a gap if r²SCAN gives it over 0.3 eV at its one k-point. The others are averaged in, and the mean is unsound if they are the majority.", "By our own rule, a cell is partly crystallised if its cations' strongest Bragg peak is over half a perfect crystal's. Glassy ones have 0.15 to 0.4 of it, and some lie between.", "The hybrid's gaps of these glasses can miss those of real films by about 2 eV either way. Silica's is 9.9 eV against a measured 8.9 (Afanas'ev and Stesmans, 2000)."], "this_stack": {"electron_barrier_ev": 2.892, "hole_barrier_ev": 2.455, "r2scan_gap_at_one_k_point_ev": 1.168}, "mean_of_all_stacks": {"electron_barrier_ev": 2.644, "hole_barrier_ev": 2.704, "percent_with_a_gap": 80.0}, "partly_crystallised": false, "strongest_bragg_peak_of_the_cations": 0.31, "mean_atom_of_the_channel_faces": {"bonds_to_insulator_anions": 2.0, "bonds_to_insulator_cations": 0.0, "bonds_along_the_face": 0.0, "share_with_under_four_bonds": 0.0}, "largest_force_left_ev_angstrom": 0.143, "quench_ps": 13.8, "structure_from_learned_potential": {"lattice_angstrom": [[11.229, 0.0, 0.0], [0.0, 11.229, 0.0], [0.0, 0.0, 31.574]], "sites_fractional": [["Ge", 0.0119, 0.0207, 0.4429], ["Ge", 0.2427, 0.2172, 0.4503], ["Ge", 0.0113, 0.513, 0.4401], ["Ge", 0.216, 0.7315, 0.4477], ["Ge", 0.5084, 0.0046, 0.4469], ["Ge", 0.7255, 0.221, 0.4522], ["Ge", 0.506, 0.5009, 0.4432], ["Ge", 0.725, 0.7237, 0.4299], ["Ge", 0.3732, 0.1139, 0.4001], ["Ge", 0.3629, 0.6209, 0.4026], ["Ge", 0.8661, 0.1281, 0.401], ["Ge", 0.8754, 0.6139, 0.3926], ["Si", 0.1364, 0.3715, 0.4038], ["Si", 0.1236, 0.876, 0.4008], ["Si", 0.626, 0.3642, 0.4024], ["Si", 0.617, 0.8797, 0.3969], ["Si", 0.2469, 0.9949, 0.3563], ["Si", 0.2477, 0.4948, 0.357], ["Si", 0.7485, 0.9987, 0.356], ["Si", 0.7431, 0.4879, 0.3553], ["Ge", 0.002, 0.2535, 0.3585], ["Ge", 0.0007, 0.7537, 0.3552], ["Ge", 0.4976, 0.2477, 0.3573], ["Ge", 0.4922, 0.7481, 0.3568], ["Ge", 0.1264, 0.1236, 0.3112], ["Ge", 0.3736, 0.3764, 0.3112], ["Ge", 0.1264, 0.6236, 0.3112], ["Ge", 0.3736, 0.8764, 0.3112], ["Ge", 0.6264, 0.1236, 0.3112], ["Ge", 0.8736, 0.3764, 0.3112], ["Ge", 0.6264, 0.6236, 0.3112], ["Ge", 0.8736, 0.8764, 0.3112], ["Ge", 0.0014, 0.9986, 0.2657], ["Ge", 0.2486, 0.2514, 0.2657], ["Ge", 0.0014, 0.4986, 0.2657], ["Ge", 0.2486, 0.7514, 0.2657], ["Ge", 0.5014, 0.9986, 0.2657], ["Ge", 0.7486, 0.2514, 0.2657], ["Ge", 0.5014, 0.4986, 0.2657], ["Ge", 0.7486, 0.7514, 0.2657], ["Ge", 0.3736, 0.1236, 0.2213], ["Ge", 0.3736, 0.6236, 0.2213], ["Ge", 0.8736, 0.1236, 0.2213], ["Ge", 0.8736, 0.6236, 0.2213], ["Si", 0.1264, 0.3764, 0.2213], ["Si", 0.1264, 0.8764, 0.2213], ["Si", 0.6264, 0.3764, 0.2213], ["Si", 0.6264, 0.8764, 0.2213], ["Si", 0.2486, 0.9986, 0.1778], ["Si", 0.2486, 0.4986, 0.1778], ["Si", 0.7486, 0.9986, 0.1778], ["Si", 0.7486, 0.4986, 0.1778], ["Ge", 0.0014, 0.2514, 0.1778], ["Ge", 0.0014, 0.7514, 0.1778], ["Ge", 0.5014, 0.2514, 0.1778], ["Ge", 0.5014, 0.7514, 0.1778], ["Ge", 0.1264, 0.1236, 0.1334], ["Ge", 0.3736, 0.3764, 0.1334], ["Ge", 0.1264, 0.6236, 0.1334], ["Ge", 0.3736, 0.8764, 0.1334], ["Ge", 0.6264, 0.1236, 0.1334], ["Ge", 0.8736, 0.3764, 0.1334], ["Ge", 0.6264, 0.6236, 0.1334], ["Ge", 0.8736, 0.8764, 0.1334], ["Ge", 0.9998, 0.9987, 0.0858], ["Ge", 0.2512, 0.2569, 0.086], ["Ge", 0.997, 0.5032, 0.0843], ["Ge", 0.2481, 0.7563, 0.0876], ["Ge", 0.4921, 0.0065, 0.0864], ["Ge", 0.7512, 0.2553, 0.0854], ["Ge", 0.4951, 0.4993, 0.0855], ["Ge", 0.7447, 0.7587, 0.0877], ["Ge", 0.3768, 0.1395, 0.0382], ["Ge", 0.358, 0.6241, 0.041], ["Ge", 0.8723, 0.1213, 0.0394], ["Ge", 0.8684, 0.641, 0.0407], ["Si", 0.1326, 0.3827, 0.0398], ["Si", 0.1349, 0.8846, 0.0413], ["Si", 0.6309, 0.3871, 0.0406], ["Si", 0.6194, 0.8843, 0.0441], ["Si", 0.2366, 0.028, 0.9968], ["Si", 0.2133, 0.5334, 0.992], ["Si", 0.7259, 0.0122, 0.998], ["Si", 0.7262, 0.5359, 0.9981], ["Ge", 0.0312, 0.23, 0.9976], ["Ge", 0.0182, 0.7521, 0.9949], ["Ge", 0.538, 0.2418, 0.9923], ["Ge", 0.5071, 0.7396, 0.0011], ["O", 0.4651, 0.7753, 0.9472], ["Sc", 0.664, 0.6269, 0.5194], ["Sc", 0.5355, 0.852, 0.6965], ["Sc", 0.04, 0.1034, 0.5362], ["O", 0.1924, 0.272, 0.8624], ["O", 0.1129, 0.516, 0.8094], ["O", 0.9775, 0.0258, 0.8877], ["Sc", 0.5796, 0.5688, 0.6762], ["Sc", 0.8905, 0.3932, 0.5367], ["O", 0.4568, 0.1813, 0.6503], ["O", 0.4987, 0.2343, 0.7416], ["O", 0.5013, 0.3009, 0.841], ["O", 0.4768, 0.4596, 0.4947], ["O", 0.2375, 0.7773, 0.4999], ["Sc", 0.0937, 0.3245, 0.8078], ["Sc", 0.3254, 0.2502, 0.7503], ["Sc", 0.9499, 0.226, 0.6197], ["O", 0.1239, 0.2204, 0.7523], ["O", 0.7832, 0.931, 0.9625], ["Sc", 0.3724, 0.3314, 0.6377], ["Si", 0.4303, 0.6461, 0.7557], ["O", 0.3239, 0.2207, 0.4982], ["Sc", 0.9627, 0.466, 0.9377], ["O", 0.7185, 0.5912, 0.6313], ["O", 0.5333, 0.2436, 0.5445], ["O", 0.2806, 0.7936, 0.887], ["Sc", 0.3874, 0.932, 0.9068], ["O", 0.9281, 0.4482, 0.4793], ["Sc", 0.3121, 0.7938, 0.6366], ["Sc", 0.613, 0.722, 0.9131], ["O", 0.5182, 0.5889, 0.893], ["Sc", 0.8629, 0.6455, 0.8606], ["Si", 0.3928, 0.2101, 0.5445], ["Sc", 0.3174, 0.9113, 0.5388], ["O", 0.9128, 0.0388, 0.7898], ["Sc", 0.9962, 0.5636, 0.7563], ["Sc", 0.4113, 0.4907, 0.5538], ["O", 0.6374, 0.116, 0.9804], ["O", 0.4368, 0.5495, 0.7157], ["O", 0.2839, 0.523, 0.9481], ["O", 0.3187, 0.9637, 0.963], ["O", 0.2389, 0.5261, 0.5437], ["O", 0.1278, 0.8698, 0.6538], ["O", 0.3977, 0.9284, 0.6641], ["Sc", 0.3469, 0.6334, 0.9034], ["O", 0.7815, 0.2528, 0.5032], ["O", 0.1544, 0.9239, 0.7306], ["Sc", 0.836, 0.8675, 0.5243], ["O", 0.5072, 0.4413, 0.6127], ["O", 0.0184, 0.7289, 0.7183], ["O", 0.6571, 0.6914, 0.7132], ["Sc", 0.2603, 0.5317, 0.6922], ["O", 0.7579, 0.5117, 0.5524], ["Si", 0.6587, 0.9545, 0.8508], ["Sc", 0.1493, 0.4136, 0.5861], ["O", 0.7273, 0.7516, 0.5615], ["Sc", 0.7138, 0.5909, 0.7732], ["O", 0.5142, 0.6372, 0.5502], ["Si", 0.2568, 0.516, 0.807], ["Sc", 0.8334, 0.3883, 0.8316], ["O", 0.0984, 0.4828, 0.7122], ["O", 0.7114, 0.0505, 0.8857], ["Sc", 0.7689, 0.9656, 0.6154], ["O", 0.5285, 0.5983, 0.7902], ["O", 0.621, 0.0089, 0.7078], ["O", 0.9471, 0.9871, 0.4929], ["Sc", 0.8603, 0.1075, 0.8457], ["O", 0.0815, 0.5952, 0.9777], ["O", 0.8028, 0.2973, 0.5874], ["O", 0.8038, 0.4729, 0.9614], ["O", 0.9309, 0.488, 0.8787], ["O", 0.7433, 0.9967, 0.5525], ["O", 0.2835, 0.3814, 0.7896], ["Sc", 0.6906, 0.1709, 0.5564], ["O", 0.2387, 0.7131, 0.6909], ["O", 0.9686, 0.7754, 0.5542], ["O", 0.2625, 0.489, 0.631], ["O", 0.1375, 0.1202, 0.974], ["O", 0.8759, 0.8012, 0.6358], ["O", 0.6225, 0.8856, 0.6338], ["Sc", 0.6002, 0.1857, 0.6902], ["O", 0.6691, 0.1148, 0.6203], ["O", 0.621, 0.1054, 0.4667], ["O", 0.7356, 0.1961, 0.7401], ["O", 0.7165, 0.5389, 0.8401], ["Sc", 0.747, 0.0167, 0.7539], ["O", 0.0025, 0.5296, 0.5734], ["O", 0.9196, 0.2785, 0.6802], ["O", 0.4473, 0.7825, 0.7446], ["Sc", 0.8063, 0.3612, 0.7226], ["O", 0.3243, 0.313, 0.5733], ["Si", 0.1314, 0.8098, 0.7013], ["O", 0.4267, 0.9389, 0.4865], ["O", 0.7849, 0.7203, 0.9105], ["Sc", 0.8561, 0.656, 0.5924], ["O", 0.0284, 0.2768, 0.5546], ["Sc", 0.8735, 0.8803, 0.9109], ["Sc", 0.1286, 0.664, 0.5404], ["Sc", 0.0908, 0.1684, 0.8984], ["Sc", 0.1345, 0.0382, 0.7746], ["O", 0.5318, 0.2911, 0.94], ["Sc", 0.5306, 0.4893, 0.842], ["Sc", 0.0571, 0.8859, 0.5983], ["O", 0.951, 0.0521, 0.5963], ["O", 0.1125, 0.2876, 0.6328], ["Sc", 0.0939, 0.3124, 0.6968], ["O", 0.462, 0.085, 0.8835], ["O", 0.6215, 0.6145, 0.4529], ["O", 0.1148, 0.1284, 0.468], ["O", 0.2016, 0.7719, 0.5831], ["O", 0.6269, 0.6342, 0.9798], ["O", 0.0981, 0.629, 0.4657], ["O", 0.3354, 0.5366, 0.8491], ["Sc", 0.9304, 0.8511, 0.8006], ["O", 0.97, 0.247, 0.8482], ["O", 0.8242, 0.8615, 0.7412], ["Sc", 0.1252, 0.8854, 0.8744], ["O", 0.1546, 0.9902, 0.5543], ["O", 0.2936, 0.6157, 0.7719], ["O", 0.9781, 0.7812, 0.8637], ["O", 0.2963, 0.1121, 0.7926], ["O", 0.8389, 0.5513, 0.7226], ["O", 0.9357, 0.3913, 0.7777], ["O", 0.0106, 0.2937, 0.945], ["O", 0.5624, 0.8641, 0.8727], ["Sc", 0.3331, 0.17, 0.8501], ["Sc", 0.8373, 0.7351, 0.6976], ["O", 0.4742, 0.6956, 0.6488], ["O", 0.6932, 0.4079, 0.7753], ["O", 0.7824, 0.8808, 0.8408], ["O", 0.6678, 0.3749, 0.6762], ["O", 0.7736, 0.7587, 0.481], ["O", 0.8773, 0.6649, 0.7952], ["O", 0.1032, 0.9051, 0.8135], ["Sc", 0.5651, 0.7488, 0.5978], ["Sc", 0.5922, 0.2005, 0.8902], ["Sc", 0.4844, 0.0206, 0.62], ["O", 0.3838, 0.0782, 0.5649], ["Sc", 0.6161, 0.2461, 0.7891], ["O", 0.2265, 0.0419, 0.8834], ["O", 0.0157, 0.8231, 0.9459], ["O", 0.7318, 0.2499, 0.8442], ["Sc", 0.6846, 0.4207, 0.6125], ["O", 0.2859, 0.3367, 0.6956], ["O", 0.4272, 0.8587, 0.5848], ["O", 0.6379, 0.0358, 0.8073]]}, "structure_after_r2scan": {"lattice_angstrom": [[11.229, 0.0, 0.0], [0.0, 11.229, 0.0], [0.0, 0.0, 31.574]], "sites_fractional": [["Ge", 0.0162, 0.0158, 0.4436], ["Ge", 0.2471, 0.2113, 0.4512], ["Ge", 0.0138, 0.5098, 0.4412], ["Ge", 0.2199, 0.727, 0.448], ["Ge", 0.5144, 0.0009, 0.447], ["Ge", 0.7291, 0.2165, 0.4526], ["Ge", 0.5088, 0.4977, 0.443], ["Ge", 0.7285, 0.7169, 0.4312], ["Ge", 0.3771, 0.1104, 0.4006], ["Ge", 0.3665, 0.6185, 0.403], ["Ge", 0.8701, 0.1239, 0.4019], ["Ge", 0.8783, 0.6105, 0.3931], ["Si", 0.1391, 0.3692, 0.4054], ["Si", 0.127, 0.8726, 0.4015], ["Si", 0.628, 0.362, 0.4031], ["Si", 0.6224, 0.8744, 0.3983], ["Si", 0.248, 0.9944, 0.3561], ["Si", 0.2484, 0.4942, 0.3571], ["Si", 0.7493, 0.9973, 0.3561], ["Si", 0.7438, 0.4872, 0.3552], ["Ge", 0.0034, 0.2528, 0.3587], ["Ge", 0.0011, 0.7531, 0.3552], ["Ge", 0.4986, 0.2475, 0.3571], ["Ge", 0.4941, 0.7481, 0.3568], ["Ge", 0.1264, 0.1236, 0.3112], ["Ge", 0.3736, 0.3764, 0.3112], ["Ge", 0.1264, 0.6236, 0.3112], ["Ge", 0.3736, 0.8764, 0.3112], ["Ge", 0.6264, 0.1236, 0.3112], ["Ge", 0.8736, 0.3764, 0.3112], ["Ge", 0.6264, 0.6236, 0.3112], ["Ge", 0.8736, 0.8764, 0.3112], ["Ge", 0.0014, 0.9986, 0.2657], ["Ge", 0.2486, 0.2514, 0.2657], ["Ge", 0.0014, 0.4986, 0.2657], ["Ge", 0.2486, 0.7514, 0.2657], ["Ge", 0.5014, 0.9986, 0.2657], ["Ge", 0.7486, 0.2514, 0.2657], ["Ge", 0.5014, 0.4986, 0.2657], ["Ge", 0.7486, 0.7514, 0.2657], ["Ge", 0.3736, 0.1236, 0.2213], ["Ge", 0.3736, 0.6236, 0.2213], ["Ge", 0.8736, 0.1236, 0.2213], ["Ge", 0.8736, 0.6236, 0.2213], ["Si", 0.1264, 0.3764, 0.2213], ["Si", 0.1264, 0.8764, 0.2213], ["Si", 0.6264, 0.3764, 0.2213], ["Si", 0.6264, 0.8764, 0.2213], ["Si", 0.2486, 0.9986, 0.1778], ["Si", 0.2486, 0.4986, 0.1778], ["Si", 0.7486, 0.9986, 0.1778], ["Si", 0.7486, 0.4986, 0.1778], ["Ge", 0.0014, 0.2514, 0.1778], ["Ge", 0.0014, 0.7514, 0.1778], ["Ge", 0.5014, 0.2514, 0.1778], ["Ge", 0.5014, 0.7514, 0.1778], ["Ge", 0.1264, 0.1236, 0.1334], ["Ge", 0.3736, 0.3764, 0.1334], ["Ge", 0.1264, 0.6236, 0.1334], ["Ge", 0.3736, 0.8764, 0.1334], ["Ge", 0.6264, 0.1236, 0.1334], ["Ge", 0.8736, 0.3764, 0.1334], ["Ge", 0.6264, 0.6236, 0.1334], ["Ge", 0.8736, 0.8764, 0.1334], ["Ge", 0.9997, 0.9986, 0.0871], ["Ge", 0.2536, 0.2539, 0.0867], ["Ge", 0.9977, 0.5024, 0.0854], ["Ge", 0.2492, 0.7546, 0.0878], ["Ge", 0.4929, 0.0052, 0.0875], ["Ge", 0.752, 0.2555, 0.0865], ["Ge", 0.4953, 0.4986, 0.0856], ["Ge", 0.7466, 0.7567, 0.089], ["Ge", 0.3781, 0.1346, 0.0386], ["Ge", 0.3613, 0.6244, 0.04], ["Ge", 0.8746, 0.1237, 0.0412], ["Ge", 0.8696, 0.639, 0.0419], ["Si", 0.1334, 0.3802, 0.0416], ["Si", 0.1321, 0.8824, 0.0429], ["Si", 0.6322, 0.3853, 0.0415], ["Si", 0.6214, 0.8823, 0.0466], ["Si", 0.2355, 0.0216, 0.999], ["Si", 0.2146, 0.5272, 0.9937], ["Si", 0.7293, 0.0117, 0.0026], ["Si", 0.729, 0.5342, 0.9996], ["Ge", 0.0334, 0.2291, 0.9989], ["Ge", 0.0191, 0.7469, 0.9968], ["Ge", 0.5421, 0.2381, 0.9942], ["Ge", 0.5146, 0.7399, 0.0023], ["O", 0.4759, 0.7852, 0.9499], ["Sc", 0.6787, 0.6137, 0.5202], ["Sc", 0.5391, 0.8338, 0.6959], ["Sc", 0.0492, 0.0918, 0.5368], ["O", 0.2038, 0.2567, 0.8609], ["O", 0.1185, 0.4955, 0.8096], ["O", 0.9863, 0.0218, 0.8936], ["Sc", 0.5882, 0.5538, 0.6754], ["Sc", 0.8993, 0.3809, 0.5374], ["O", 0.4661, 0.1657, 0.6528], ["O", 0.5122, 0.2291, 0.7429], ["O", 0.5073, 0.2878, 0.8447], ["O", 0.4736, 0.4472, 0.4932], ["O", 0.2458, 0.7698, 0.5003], ["Sc", 0.1003, 0.3029, 0.8067], ["Sc", 0.3399, 0.2331, 0.7494], ["Sc", 0.9563, 0.211, 0.6206], ["O", 0.139, 0.1886, 0.7536], ["O", 0.7946, 0.9286, 0.9696], ["Sc", 0.3852, 0.317, 0.6379], ["Si", 0.436, 0.6268, 0.7546], ["O", 0.3296, 0.2067, 0.4993], ["Sc", 0.9671, 0.4633, 0.9385], ["O", 0.7384, 0.5752, 0.6352], ["O", 0.5419, 0.236, 0.5455], ["O", 0.2715, 0.7796, 0.8896], ["Sc", 0.3825, 0.9218, 0.908], ["O", 0.9301, 0.4518, 0.4818], ["Sc", 0.3199, 0.7757, 0.6358], ["Sc", 0.6039, 0.7189, 0.911], ["O", 0.5086, 0.5813, 0.8945], ["Sc", 0.8564, 0.6426, 0.8604], ["Si", 0.4022, 0.1985, 0.5448], ["Sc", 0.3257, 0.9036, 0.5385], ["O", 0.8858, 0.0172, 0.797], ["Sc", 0.0007, 0.5429, 0.7565], ["Sc", 0.4203, 0.4759, 0.5534], ["O", 0.6413, 0.1121, 0.982], ["O", 0.4455, 0.5309, 0.7148], ["O", 0.2744, 0.5111, 0.9481], ["O", 0.3094, 0.9529, 0.9643], ["O", 0.2485, 0.5149, 0.545], ["O", 0.1335, 0.8529, 0.6553], ["O", 0.4016, 0.9123, 0.6639], ["Sc", 0.3351, 0.6163, 0.9006], ["O", 0.7889, 0.2447, 0.5037], ["O", 0.1756, 0.8843, 0.7334], ["Sc", 0.8454, 0.8556, 0.525], ["O", 0.5205, 0.4298, 0.6162], ["O", 0.0255, 0.7029, 0.7169], ["O", 0.6653, 0.6771, 0.7142], ["Sc", 0.2661, 0.5075, 0.693], ["O", 0.769, 0.4994, 0.5555], ["Si", 0.6525, 0.925, 0.8434], ["Sc", 0.1578, 0.4002, 0.5867], ["O", 0.7371, 0.7387, 0.5626], ["Sc", 0.7198, 0.5804, 0.7736], ["O", 0.5288, 0.6179, 0.5513], ["Si", 0.2613, 0.4957, 0.8052], ["Sc", 0.8391, 0.3769, 0.8336], ["O", 0.1059, 0.4557, 0.7146], ["O", 0.7398, 0.9881, 0.8801], ["Sc", 0.7778, 0.952, 0.6161], ["O", 0.5319, 0.5785, 0.7899], ["O", 0.6174, 0.9919, 0.7098], ["O", 0.9545, 0.9782, 0.4939], ["Sc", 0.8673, 0.098, 0.8505], ["O", 0.0827, 0.5912, 0.9821], ["O", 0.811, 0.2825, 0.5881], ["O", 0.8093, 0.4732, 0.9633], ["O", 0.931, 0.488, 0.8802], ["O", 0.7505, 0.9839, 0.5534], ["O", 0.2907, 0.3619, 0.7885], ["Sc", 0.699, 0.1577, 0.5563], ["O", 0.2456, 0.6872, 0.6881], ["O", 0.9778, 0.763, 0.5547], ["O", 0.2723, 0.4695, 0.6318], ["O", 0.1388, 0.1178, 0.9774], ["O", 0.885, 0.7886, 0.6354], ["O", 0.6303, 0.8725, 0.6345], ["Sc", 0.6114, 0.1702, 0.6916], ["O", 0.6786, 0.1009, 0.6216], ["O", 0.625, 0.1023, 0.4681], ["O", 0.7412, 0.1739, 0.7432], ["O", 0.7154, 0.5316, 0.8426], ["Sc", 0.7381, 0.9889, 0.7575], ["O", 0.0124, 0.5166, 0.5745], ["O", 0.928, 0.256, 0.6824], ["O", 0.4503, 0.7636, 0.7442], ["Sc", 0.8141, 0.34, 0.7251], ["O", 0.3345, 0.3008, 0.5742], ["Si", 0.1399, 0.7825, 0.7006], ["O", 0.4348, 0.9362, 0.4875], ["O", 0.7754, 0.7242, 0.9089], ["Sc", 0.8676, 0.6413, 0.5928], ["O", 0.036, 0.2645, 0.5556], ["Sc", 0.8695, 0.879, 0.9153], ["Sc", 0.1369, 0.6525, 0.5401], ["Sc", 0.0995, 0.1638, 0.8992], ["Sc", 0.1781, 0.0107, 0.7735], ["O", 0.5383, 0.2891, 0.942], ["Sc", 0.5351, 0.479, 0.8437], ["Sc", 0.0654, 0.8726, 0.599], ["O", 0.9585, 0.0376, 0.5969], ["O", 0.1174, 0.2741, 0.6336], ["Sc", 0.103, 0.2863, 0.6976], ["O", 0.4664, 0.0775, 0.8909], ["O", 0.6243, 0.6093, 0.4552], ["O", 0.1188, 0.1233, 0.4692], ["O", 0.2081, 0.7585, 0.5837], ["O", 0.6289, 0.6311, 0.9819], ["O", 0.1024, 0.6254, 0.4666], ["O", 0.3374, 0.5182, 0.8478], ["Sc", 0.9268, 0.8408, 0.7963], ["O", 0.9798, 0.2393, 0.8509], ["O", 0.8431, 0.8558, 0.7346], ["Sc", 0.1184, 0.8814, 0.875], ["O", 0.1639, 0.9794, 0.5557], ["O", 0.2984, 0.5954, 0.7703], ["O", 0.9543, 0.7958, 0.8615], ["O", 0.3275, 0.0943, 0.7932], ["O", 0.8419, 0.53, 0.7252], ["O", 0.9432, 0.3691, 0.7792], ["O", 0.0141, 0.2904, 0.9462], ["O", 0.5491, 0.8525, 0.87], ["Sc", 0.3472, 0.1578, 0.8511], ["Sc", 0.8443, 0.7186, 0.6955], ["O", 0.4859, 0.6831, 0.6486], ["O", 0.7072, 0.3897, 0.7806], ["O", 0.7302, 0.8353, 0.8134], ["O", 0.6805, 0.3558, 0.678], ["O", 0.7831, 0.7466, 0.4822], ["O", 0.8863, 0.6471, 0.7956], ["O", 0.0991, 0.9076, 0.8141], ["Sc", 0.5728, 0.739, 0.5966], ["Sc", 0.5938, 0.1938, 0.8928], ["Sc", 0.492, 0.0076, 0.6213], ["O", 0.3944, 0.0678, 0.5662], ["Sc", 0.6241, 0.2276, 0.7915], ["O", 0.233, 0.0288, 0.8834], ["O", 0.0145, 0.8042, 0.9458], ["O", 0.74, 0.2358, 0.8521], ["Sc", 0.698, 0.4066, 0.6143], ["O", 0.2937, 0.3157, 0.6954], ["O", 0.4345, 0.8454, 0.5844], ["O", 0.6219, 0.0378, 0.8111]]}, "definitions": "The barrier for holes is the channel's valence edge less the insulator's, and that for electrons is the insulator's conduction edge less the channel's. By our own rule, the glass's valence edge passes over one filled level for every 20 anions, which in oxides usually puts it 0.2 to 0.7 eV under the highest, and with nitrogen can put it further. Its conduction edge passes over up to as many empty levels that are spread over fewer than ten atoms.", "run_times": ["r²SCAN and HSE06 on the channel's crystal in our DFT code (8 atoms): 227 s on 16 vCPUs (AMD EPYC).", "melt, quench and vibrations of the glass with PET-MAD, 6 runs (107 atoms): 1,843 to 2,151 s each on 4 vCPUs (AMD EPYC).", "r²SCAN relaxation of the glass in our DFT code, 6 runs (107 atoms): 164 to 900 s each on 16 vCPUs (AMD EPYC, Intel Xeon).", "levels of the glass in our DFT code, once with HSE06 and twice with dielectric-dependent PBE0, 6 runs (107 atoms): 231 to 603 s each on 16 vCPUs (AMD EPYC, Intel Xeon).", "melt and quench of the insulator on the channel with PET-MAD, 10 runs (234 atoms): 525 to 1,523 s each on 16 vCPUs (AMD EPYC, Intel Xeon).", "r²SCAN relaxation of the stack in our DFT code, 10 runs (234 atoms): 217 to 832 s each on 16 vCPUs (AMD EPYC, Intel Xeon)."]}